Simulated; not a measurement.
{"formula": "CaLaCuAl7", "space_group": "P4mm", "property": "surface energy and work function", "of": {"face": "(0 0 1)", "terminations": ["half a plane of Ca, with Cu at 1.32 Å beneath it as cut", "half a plane of Ca, with Al at 1.08 Å beneath it as cut"]}, "method": {"name": "r²SCAN on a slab", "program": "dft", "known_error": "In our r²SCAN tests, work functions were 0.2 eV too low on average and up to 0.7 (37 faces of 16 crystals), and five elements' mean surface energies within 21% of measurement; compounds' are untested."}, "notes": ["The surface stress is rough: in our test on one face of a metal, it went from 0.8 to 1.9 N/m with the mesh and the thickness.", "The cut leaves half of one plane on each side, and a face that ends in a whole plane can have very different values.", "The cut breaks 33.1 Ca–Al (3.20 to 3.46 Å), 11.0 Ca–Cu (3.29 Å) and 5.5 Cu–Al (2.40 Å) bonds per nm², for the two new faces together.", "The slab's two sides differ, so its energy and stress are their means, and any pair of numbers is in the order of the terminations.", "The slab is bare and stoichiometric. A learned potential (PET-OMat) chose its cut and starting positions, from which r²SCAN relaxed it, with its middle held. A reconstruction may have been missed, and no other thickness was tried."], "values": {"mean_surface_energy_J_per_m2": 1.28, "work_function_eV": [2.59, 3.3], "mean_tensile_surface_stress_averaged_over_directions_N_per_m": 0.0, "outer_atoms_move_out_from_slab_middle_A": [{"Ca": -0.32}, {"Ca": -0.24}]}, "structure": {"cell": {"a": 4.257, "c": 11.062}, "sites": [["Ca", "1a", 0, 0, 0], ["La", "1b", 0.5, 0.5, 0.4904], ["Cu", "1b", 0.5, 0.5, 0.1194], ["Al", "1a", 0, 0, 0.3795], ["Al", "1a", 0, 0, 0.6104], ["Al", "1b", 0.5, 0.5, 0.9023], ["Al", "2c", 0.5, 0, 0.2329], ["Al", "2c", 0.5, 0, 0.7532]], "relaxed_in": "r²SCAN", "starting_structure": "a calculated one, made by putting other elements into a structure from the Materials Project or the Crystallography Open Database and relaxing it with the learned potential PET-OMat", "slab": {"atoms": 20, "thickness_A": 11.1, "surface_cell": {"a": 4.26, "b": 8.51, "gamma": 90.0}}}, "ground_state": {"method": "r²SCAN", "program": "dft", "energy_above_hull_meV_per_atom": 3, "magnetic_order": "none"}, "notes_on_the_results": {"notes": ["Another cut of this face gives 1.24 J/m², as the mean of its two sides."]}, "run_times": {"this_property": ["The learned potential PET-OMat, first guess at the structure, which DFT may not use (10 atoms): 9 s on 4 vCPUs (AMD EPYC).", "The learned potential PET-OMat, screening and relaxations of candidate slabs, 3 runs (at most 112 atoms): from 32 s (1 face) to 2.9 min (13 faces) on 16 vCPUs, summing to 4.1 min.", "r²SCAN relaxation in a fixed cell, 5 runs (cell with vacuum): from 9 s (10 atoms, 81 k-points, 4 steps) to 3.0 min (80 atoms, 12 k-points, 6 steps) on 16 vCPUs (AMD EPYC), summing to 4.9 min.", "r²SCAN single point, 9 runs: from 11 s (10 atoms, 1,040 k-points) to 3.1 min (80 atoms, 27 k-points, cell with vacuum) on 16 vCPUs, summing to 8.3 min.", "r²SCAN single point (10 atoms, 169 k-points, cell with vacuum): 19 s on 4 vCPUs (Intel Xeon).", "Together these used 4.6 vCPU-hours.", "These runs were for 5 cuts of its faces together."]}}